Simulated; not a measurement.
{"formula": "C15H13N3O2", "space_group": "Pc", "property": "Bader charges", "method": {"name": "r²SCAN+rVV10, with Bader's analysis of the density", "program": "our DFT code", "known_error": "In our tests on over 100 crystals, our DFT code's and VASP's mean charges of an element differed by 0.01 e in the median, and by about 0.3 e at most, in perchlorates, where our DFT code's match a calculation with all the electrons."}, "notes": ["Sites are numbered by element in the order of the structure's list, and are given only where an element's atoms differ by 0.05 e or more.", "A Bader charge is not an oxidation state: in a salt it's usually smaller, and in an alloy it also counts how the atoms share the space.", "Our own script averages the atoms' charges, and gives any maximum of the density on a bond between two like atoms of a non-metal or metalloid to those atoms."], "caution": "The crystal's structure or ground state is in some doubt; see the notes after the results.", "values": {"mean_charges_e": {"C": 0.07, "H": 0.11, "O": -0.54, "N": -0.46}, "charges_of_unlike_sites_e": {"C1": 0.0, "C2": -0.04, "C3": 0.0, "C4": 0.3, "C5": -0.02, "C6": 0.62, "C7": -0.04, "C8": -0.04, "C9": -0.05, "C10": 0.46, "C11": -0.02, "C12": -0.05, "C13": 0.02, "C14": 0.0, "C15": -0.05, "H1": 0.1, "H2": 0.04, "H3": 0.1, "H4": 0.06, "H5": 0.06, "H6": 0.05, "H7": 0.49, "H8": 0.1, "H9": 0.06, "H10": 0.11, "H11": 0.11, "H12": 0.04, "H13": 0.05, "O1": -0.57, "O2": -0.52, "N1": 0.25, "N2": -0.76, "N3": -0.87}, "mean_basin_volumes_Å3": {"C": 11.0, "H": 6.2, "O": 16.3, "N": 11.7}}, "structure": {"cell": {"a": 6.198, "b": 12.21, "c": 8.352, "beta": 93.42}, "sites": [["C", "2a", 0, 0.0006, 0], ["C", "2a", 0.0114, 0.444, 0.1162], ["C", "2a", 0.0404, 0.17, 0.8506], ["C", "2a", 0.1113, 0.0644, 0.8926], ["C", "2a", 0.2074, 0.4167, 0.065], ["C", "2a", 0.3045, 0.3135, 0.1046], ["C", "2a", 0.5599, 0.3538, 0.6195], ["C", "2a", 0.6321, 0.2698, 0.5236], ["C", "2a", 0.6868, 0.4459, 0.6496], ["C", "2a", 0.7452, 0.148, 0.0225], ["C", "2a", 0.8195, 0.0421, 0.0658], ["C", "2a", 0.835, 0.2783, 0.4609], ["C", "2a", 0.8576, 0.2112, 0.9133], ["C", "2a", 0.8906, 0.456, 0.5859], ["C", "2a", 0.9644, 0.3691, 0.4934], ["H", "2a", 0.0592, 0.0804, 0.5308], ["H", "2a", 0.1222, 0.3741, 0.4443], ["H", "2a", 0.1289, 0.2176, 0.7673], ["H", "2a", 0.2209, 0.2576, 0.1828], ["H", "2a", 0.2973, 0.4708, -0.0098], ["H", "2a", 0.4051, 0.3469, 0.6728], ["H", "2a", 0.4879, 0.1397, 0.1691], ["H", "2a", 0.5336, 0.1976, 0.5005], ["H", "2a", 0.6296, 0.512, 0.7231], ["H", "2a", 0.7308, -0.0064, 0.1487], ["H", "2a", 0.7988, 0.2917, 0.8805], ["H", "2a", 0.8923, 0.2132, 0.3857], ["H", "2a", 0.9298, 0.3838, 0.1867], ["O", "2a", 0.3338, 0.0795, 0.3391], ["O", "2a", 0.3988, 0.0789, 0.7331], ["N", "2a", 0.2914, 0.0199, 0.8188], ["N", "2a", 0.486, 0.2862, 0.0461], ["N", "2a", 0.5642, 0.1868, 0.0873]], "relaxed_in": "r²SCAN+rVV10", "starting_structure": "a measured one from the Crystallography Open Database"}, "ground_state": {"method": "r²SCAN+rVV10", "program": "our DFT code", "energy_above_hull_meV_per_atom": 326, "magnetic_order": "none"}, "notes_on_the_results": {"notes": ["The remaining notes are on the crystal's structure and ground state.", "Its volume ends 8% smaller and its cell's c ends 7% shorter than in the measured structure from which it began. The calculation leaves out thermal and zero-point expansion.", "In our tests on crystals of molecules, so narrow a gap in r²SCAN+rVV10 was typically 25 to 40% narrower than HSE06's, which may itself be too narrow."]}, "run_times": {"this_property": ["Our DFT code, r²SCAN+rVV10 single point with Bader charges (66 atoms, 72 k-points): 48 s on 16 vCPUs (Intel Xeon)."]}}